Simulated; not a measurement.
{"formula": "Tl3Cu3Ta2S8", "space_group": "C2", "property": "point defect", "of": {"defect": "Ti on Ta's site"}, "method": {"name": "HSE06 supercell at one k-point, with the atoms held where r²SCAN+rVV10 left them after a search in PBEsol, and corrected for its size", "program": "VASP 6.6.1, with our DFT code for the band gap and the permittivities, and pydefect 0.10.1 for the correction", "known_error": "Only two deep acceptors' levels were checked, which were 0.06 and 0.13 eV deeper than measured; it binds localised holes less deeply than our study in r²SCAN, by up to 2 eV in the widest gaps."}, "notes": ["Charges from +1 to −1 were calculated, in a supercell of 64 atoms whose images lie 11.7 Å apart. There, at one mean-value k-point, away from Γ, VASP relaxed ten defect structures with PBEsol, and then, with r²SCAN+rVV10, the best at each charge that the defect held. A relaxation stops, often at its first step in the second functional, once it is predicted to gain under 4 meV more in the first or 8 meV in the second, and that gain is counted. One that runs out of steps may have up to 50 meV left. The size correction (after Kumagai and Oba) uses a static permittivity of 13.4 to 18.8 by axis.", "Where Ti has a partly filled d or f shell, its levels are less sure, since its structures and spins come from semilocal functionals, and a hybrid too can misplace such a shell.", "Only the nearest neighbours are listed, so longer bonds may be left out.", "In such a compound of Tl, HSE06's gap may be too wide as well as too narrow, and the levels' depths err with it.", "The remaining notes are on the crystal's structure and ground state.", "r²SCAN+rVV10 puts Cu's and Ag's filled d levels too high, so such a compound's gap is typically 0.6 to 1.1 eV too narrow, and can close.", "With spin–orbit coupling a gap in r²SCAN+rVV10 is usually too narrow, so it needn't be nearer the real one than the gap without."], "caution": "Some of these results are doubtful; see the notes after them.", "values": {"host_band_gap_eV": 2.62, "stable_charges": [0, -1], "further_charges_may_be_stable": true, "transition_levels": [{"charges": "0/-1", "above_valence_band_eV": 0.14, "below_conduction_band_eV": 2.48}]}, "structure": {"cell": {"a": 19.234, "b": 5.514, "c": 7.237, "beta": 96.31}, "sites": [["Tl", "2a", 0, 0, 0], ["Tl", "4c", 0.1785, 0.5091, 0.2071], ["Cu", "2b", 0, 0.747, 0.5], ["Cu", "4c", 0.1263, 0.2452, 0.6808], ["Ta", "4c", 0.1317, 0.7449, 0.6911], ["S", "4c", 0.0383, 0.5094, 0.7564], ["S", "4c", 0.0945, 0.9798, 0.436], ["S", "4c", 0.1663, 1.0016, 0.9319], ["S", "4c", 0.2191, 0.4918, 0.6293]], "relaxed_in": "r²SCAN+rVV10", "starting_structure": "a calculated one from the Materials Project"}, "ground_state": {"method": "r²SCAN+rVV10", "program": "our DFT code", "energy_above_hull_meV_per_atom": 0, "magnetic_order": "none"}, "notes_on_the_results": {"notes": ["VASP then ran HSE06 on three of the defect's structures and on the perfect cell, with the atoms held. Those are the states that were stable in r²SCAN or might become so, with any other spin that lay lowest in PBEsol but that neither of the two could hold, and the hybrid hasn't tested any other charge. The valence-band top is the perfect cell's highest level, moved by r²SCAN's step from its k-point to the true top, and the gap of 2.6 eV is HSE06's by our DFT code. These values leave out spin–orbit coupling, which narrows the ground state's gap by 0.22 eV.", "As the Fermi level rises through the gap, the defect's charge goes from 0 to −1. (0/−1) lies 0.14 eV above the valence-band top and 2.48 eV below the conduction-band bottom. No positive state was found to be stable in the gap (but no starting structure put a second hole into the first one's distortion).", "Counting from the valence-band top, the study from r²SCAN+rVV10's energies, in the same gap, has (0/−1) at 0.23 eV. That study's energy at a charge of 0 isn't plain r²SCAN's, whose self-interaction tends to spread a carrier. The trapped hole's energy is taken from its orbital, as calculated in the same structure without that carrier.", "At a charge of −1, it has 4 S at 2.25 to 2.29 Å and 3 Cu at 2.74 Å, where Ta had 4 S at 2.27 to 2.31 Å and 3 Cu at 2.76 Å. At a charge of 0, with one unpaired electron and 59% of the atoms' spin on one Cu and two S, it has 4 S at 2.23 to 2.30 Å and 3 Cu at 2.65 to 2.93 Å, where Ta had 4 S at 2.27 to 2.31 Å and 3 Cu at 2.76 Å.", "At a charge of 0, HSE06 leaves a force of 0.9 eV/Å, net of any in the perfect cell, on an atom, so that state might gain up to some tenths of an eV by relaxing."]}, "run_times": {"this_property": ["Our DFT code, r²SCAN single point (16 atoms, 30 k-points): 19 s on 4 vCPUs (AMD EPYC).", "Our DFT code, r²SCAN single point (16 atoms, 135 k-points): 12 s on 16 vCPUs (AMD EPYC).", "Our DFT code, r²SCAN single point with band energies, 2 runs (16 atoms, 30 k-points): 11 s (bands at 27 k-points) and 27 s (bands at 79 k-points) on 16 vCPUs (AMD EPYC).", "Our DFT code, HSE06 single point with band energies (16 atoms, 30 k-points, bands at 2 k-points): 3.1 min on 16 vCPUs (Intel Xeon).", "Our DFT code, r²SCAN single point with band energies (16 atoms, 48 k-points, bands at 4 k-points): 36 s on 4 vCPUs (Intel Xeon).", "Our DFT code, r²SCAN DFPT Γ-point phonons, permittivity and Born charges with their ground state (16 atoms, 48 k-points, further k-points of its own for the field's response): 2.4 min on 16 vCPUs (Intel Xeon).", "Our DFT code, r²SCAN DFPT Γ-point phonons with their ground state (16 atoms, 162 k-points): 4.1 min on 16 vCPUs (Intel Xeon).", "pydefect, finite-size charge corrections, 14 runs: 2 to 4 s each on 4 vCPUs, summing to 37 s.", "Its runs, timed or not, include those on the perfect crystal, and the semilocal search for the defect's structures."]}}